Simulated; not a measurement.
{"formula": "Hf3ZrNb8", "space_group": "R3m", "property": "electric field gradients and quadrupole couplings", "method": {"name": "r²SCAN", "program": "dft", "known_error": "In our tests on 74 crystals, none a known magnet or with a U, 83 quadrupole couplings lay typically 10% from the measured ones, but small ones can be far off, and in four salts with nearly degenerate d orbitals Fe's Mössbauer splittings were mostly 1.6 to 3 times too large."}, "notes": ["The gradients are for atoms at rest. Vzz is the tensor's principal value of largest size. A coupling is the size of eQVzz/h, for the isotope's tabulated quadrupole moment Q (Stone, IAEA, INDC(NDS)-0833, 2021). A site's number counts its element's sites in the structure's order.", "Spin–orbit coupling is left out, which can move the gradients at and beside Hf. In our tests it moved some heavy elements' by next to nothing, and Bi's in Bi₂Se₃ by over half.", "The gradients are those of the magnetic state, whose order, uneven filling of the orbitals or slight distortion can give a site a gradient or an asymmetry that the structure's symmetry forbids. Where it makes a site's atoms differ, the largest is given. An NQR line leaves out the hyperfine field of that order, which would split it."], "caution": "Some of these results are doubtful; see the notes after them.", "structure": {"cell": {"a": 5.526, "c": 27.078}, "sites": [["Hf", "3a", 0, 0, 0], ["Hf", "3a", 0, 0, 0.1247], ["Hf", "3a", 0, 0, 0.4994], ["Zr", "3a", 0, 0, 0.6246], ["Nb", "3a", 0, 0, 0.3124], ["Nb", "3a", 0, 0, 0.812], ["Nb", "9b", 0.1665, 0.8335, 0.3959], ["Nb", "9b", 0.1668, 0.8332, 0.895]], "relaxed_in": "r²SCAN", "starting_structure": "a calculated one from the Alexandria database"}, "values": {"sites": {"Hf1": {"Vzz_1e21_V_per_m2": -1.03, "asymmetry": 0.0, "isotope": "177Hf", "quadrupole_coupling_size_MHz": 84.2, "highest_NQR_line_MHz": 18.0}, "Hf2": {"Vzz_1e21_V_per_m2": 1.1, "asymmetry": 0.0, "isotope": "177Hf", "quadrupole_coupling_size_MHz": 90.0, "highest_NQR_line_MHz": 19.3}, "Hf3": {"Vzz_1e21_V_per_m2": 1.04, "asymmetry": 0.0, "isotope": "177Hf", "quadrupole_coupling_size_MHz": 84.4, "highest_NQR_line_MHz": 18.1}, "Zr": {"Vzz_1e21_V_per_m2": -0.57, "asymmetry": 0.0, "isotope": "91Zr", "quadrupole_coupling_size_MHz": 2.44, "highest_NQR_line_MHz": 0.732}, "Nb1": {"Vzz_1e21_V_per_m2": 5.59, "asymmetry": 0.0, "Vzz_axis": "along c", "isotope": "93Nb", "quadrupole_coupling_size_MHz": 43.3, "highest_NQR_line_MHz": 7.21}, "Nb2": {"Vzz_1e21_V_per_m2": 8.74, "asymmetry": 0.0, "Vzz_axis": "along c", "isotope": "93Nb", "quadrupole_coupling_size_MHz": 67.6, "highest_NQR_line_MHz": 11.3}, "Nb3": {"Vzz_1e21_V_per_m2": 7.3, "asymmetry": 0.15, "Vzz_axis": "at 35° to its shortest bond (to Nb)", "isotope": "93Nb", "quadrupole_coupling_size_MHz": 56.5, "highest_NQR_line_MHz": 9.4}, "Nb4": {"Vzz_1e21_V_per_m2": 7.01, "asymmetry": 0.15, "Vzz_axis": "at 35° to its shortest bond (to Nb)", "isotope": "93Nb", "quadrupole_coupling_size_MHz": 54.2, "highest_NQR_line_MHz": 9.02}}}, "ground_state": {"method": "r²SCAN", "program": "dft", "energy_above_hull_meV_per_atom": 59, "magnetic_order": "ferromagnetic", "kind_of_order_is_decided_in_this_method": false}, "notes_on_the_results": {"notes": ["By Löwdin's projections, Nb2's d orbitals hold 4.48 electrons, and dxy + dx²−y² − (dxz + dyz)/2 − dz² is −0.11, with z along the axis of Vzz; Nb3's d orbitals hold 4.48 electrons, and dxy + dx²−y² − (dxz + dyz)/2 − dz² is −0.10, with z along the axis of Vzz; Nb4's d orbitals hold 4.48 electrons, and dxy + dx²−y² − (dxz + dyz)/2 − dz² is −0.09, with z along the axis of Vzz. These counts move charge from anions to cations, so they compare only between sites with like neighbours, and to about 0.03 electron. A positive imbalance makes Vzz more positive, but uneven p orbitals, which aren't counted, often outweigh it.", "At Hf1, Hf2, Hf3 and Zr, a coarser mesh of k-points may change the gradient by up to a quarter, or by 0.04 × 10²¹ V/m² where it is small.", "The remaining notes are on the crystal's structure and ground state.", "The magnetic order is undecided, since the lowest states are too close to rank with confidence. DFT often gives a metal weak moments that the real one lacks, so this one's may not be real.", "The moments vanish in a run with spin–orbit coupling, so the magnetic order that is given may exist only without it."]}, "run_times": {"this_property": ["r²SCAN single point with electric field gradients, 2 runs (12 atoms, spin-polarised): 67 s (392 k-points) and 87 s (864 k-points) on 16 vCPUs (AMD EPYC).", "r²SCAN single point (12 atoms, 392 k-points, spin-polarised): 2.1 min on 16 vCPUs (Intel Xeon).", "Together these used 74 vCPU-minutes."]}}